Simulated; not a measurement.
{"formula": "Ni2Co(PO4)2", "space_group": "P2_1", "property": "Bader charges", "method": {"name": "r²SCAN+U (U = 2.4 eV on Ni and 2.3 eV on Co), with Bader's analysis of the density", "program": "our DFT code", "known_error": "In our tests on over 100 crystals, our DFT code's and VASP's mean charges of an element differed by 0.01 e in the median, and by about 0.3 e at most, in perchlorates, where our DFT code's match a calculation with all the electrons."}, "notes": ["A Bader charge is not an oxidation state: in a salt it's usually smaller, and in an alloy it also counts how the atoms share the space.", "Our own script averages the atoms' charges, and gives any maximum of the density on a bond between two like atoms of a non-metal or metalloid to those atoms.", "The remaining notes are on the crystal's structure and ground state.", "In our tests on oxides, the gap in r²SCAN with a U missed measured ones by 0.5 eV on average, and was about as often too wide as too narrow.", "r²SCAN+U can choose the wrong magnetic order, or give one to a crystal that really has none."], "values": {"mean_charges_e": {"Ni": 1.4, "Co": 1.48, "P": 3.85, "O": -1.5}, "mean_basin_volumes_Å3": {"Ni": 9.3, "Co": 9.6, "P": 2.8, "O": 13.4}}, "structure": {"cell": {"a": 5.884, "b": 4.713, "c": 10.19, "beta": 91.17}, "sites": [["Ni", "2a", -0.0034, 0, 0.2529], ["Ni", "2a", 0.258, 0.5131, 0.4756], ["Co", "2a", 0.2622, 0.9804, 0.9765], ["P", "2a", 0.242, 0.4236, 0.1576], ["P", "2a", 0.25, 0.0773, 0.6531], ["O", "2a", 0.0356, 0.2327, 0.5869], ["O", "2a", 0.0282, 0.2678, 0.0934], ["O", "2a", 0.2244, 0.7464, 0.1515], ["O", "2a", 0.2325, 0.7542, 0.6466], ["O", "2a", 0.2449, 0.3067, 0.2987], ["O", "2a", 0.2476, 0.1913, 0.7945], ["O", "2a", 0.4374, 0.3105, 0.0747], ["O", "2a", 0.4475, 0.1977, 0.5745]], "relaxed_in": "r²SCAN+U (U = 2.4 eV on Ni and 2.3 eV on Co)", "starting_structure": "a calculated one from the Materials Project"}, "ground_state": {"method": "r²SCAN+U", "program": "our DFT code", "energy_above_hull_meV_per_atom": 2, "magnetic_order": "antiferromagnetic"}, "run_times": {"this_property": ["Our DFT code, r²SCAN+U single point with Bader charges (26 atoms, 128 k-points, spin-polarised): 2.5 min on 16 vCPUs (AMD EPYC)."]}}